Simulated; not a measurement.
{"formula": "MgAu8In2", "space_group": "Immm", "property": "relaxed structure and formation energy", "method": {"name": "r²SCAN", "program": "dft", "known_error": "On alloys and other crystals with few anions or none in our tests, it missed measured formation enthalpies by 0.05 eV per atom and volumes by 1.5% on average. Its competing phases and elements may have used any of our builds. Put on one zero, their energies agreed within 0.13 meV per atom in nine of ten, but about one magnetic run in fifty ended in another state."}, "notes": ["A learned potential took the relaxation's first steps, and DFT finished it. No distortion of lower symmetry was looked for, except any that an order of spins or orbitals brings, so the crystal may be unstable against one.", "The values with spin–orbit coupling rest on a further run, with no atom moved. All the others leave it out.", "The hull is built from a list of measured and predicted phases of these elements, in the same method. Most of those were relaxed by a learned potential and then loosely by DFT, which in a few left the potential's cell as it was.", "In our tests the cohesive energies of 22 transition metals missed by 0.4 eV per atom on average, and a compound carries its elements' errors in proportion.", "The states at the Fermi level are averaged over about 0.1 eV.", "A label such as Au1 counts that element's sites, in the structure's order.", "The formation energy is relative to hcp Mg, fcc Au and tetragonal In.", "Our list of phases has no other structure of this formula, so none was compared."], "values": {"formation_energy_eV_per_atom": -0.241, "energy_above_hull_meV_per_atom": 13, "cohesive_energy_eV_per_atom": 3.32, "band_gap_eV": 0.0, "states_at_fermi_level_per_eV_per_atom": 0.31, "unenhanced_sommerfeld_coefficient_mJ_per_K2_per_mol_of_atoms": 0.73, "density_g_per_cm3": 14.61, "volume_Å3_per_atom": 18.9, "magnetic_order": "none", "formation_energy_with_spin_orbit_eV_per_atom": -0.247, "band_gap_with_spin_orbit_eV": 0.0, "states_at_fermi_level_with_spin_orbit_per_eV_per_atom": 0.32, "dimensions_of_bonding": 3, "is_polar": false, "nearest_neighbours_Å": {"Au–Au": 2.82, "Au–In": 2.83, "Mg–Au": 2.85}, "neighbours": {"Mg": "12 Au (4 at 2.85, 4 at 2.90 and 4 at 2.94 Å) [cuboctahedron]", "Au1": "6 Au (4 at 2.82 and 2 at 2.93 Å), 2 In at 2.83 Å and 2 Mg at 2.85 Å", "Au2": "2 Mg at 2.90 Å, 8 Au (2 at 2.91, 2 at 2.93 and 4 at 2.94 Å) and 2 In at 3.02 Å [cuboctahedron]", "Au3": "7 Au (2 at 2.82, 3 at 2.91 and 2 at 2.94 Å), 3 In (2 at 2.91 and 1 at 3.21 Å) and 1 Mg at 2.94 Å", "In": "10 Au at 2.83 to 3.21 Å and 1 In at 3.48 Å"}, "shortest_distances_of_other_pairs_Å": {"Mg–Mg": 3.98}, "lowest_mixture_of_other_formulas": [{"formula": "AuIn", "space_group": "Cmcm", "share_of_atoms": 0.364, "formation_energy_eV_per_atom": -0.28, "structure_is_from": "our own calculations"}, {"formula": "Mg2Au9", "space_group": "C2/m", "share_of_atoms": 0.364, "formation_energy_eV_per_atom": -0.304, "structure_is_by_analogy": true}, {"formula": "MgAu10", "space_group": "C2/m", "share_of_atoms": 0.273, "formation_energy_eV_per_atom": -0.155, "structure_is_by_analogy": true}], "energy_above_that_mixture_meV_per_atom": 13}, "structure": {"cell": {"a": 3.983, "b": 8.535, "c": 12.232}, "sites": [["Mg", "2a", 0, 0, 0], ["Au", "4h", 0, 0.2619, 0.5], ["Au", "4j", 0.5, 0, 0.172], ["Au", "8l", 0, 0.2533, 0.1634], ["In", "4i", 0, 0, 0.3576]], "relaxed_in": "r²SCAN", "before_relaxation": {"source": "a calculated one from the Alexandria database", "space_group": "Immm", "cell": {"a": 4.051, "b": 8.592, "c": 12.339}, "sites": [["Mg", "2a", 0, 0, 0], ["Au", "4h", 0, 0.2629, 0.5], ["Au", "4j", 0.5, 0, 0.1718], ["Au", "8l", 0, 0.2522, 0.1635], ["In", "4i", 0, 0, 0.3577]]}}, "notes_on_the_results": {"notes": ["The relaxed crystal is itself among the listed phases, one from Alexandria.", "No lower state came from starting with parallel spins."]}, "run_times": {"relaxation_and_ground_state": ["The learned potential PET-MAD, first guess at the structure, which DFT may not use (11 atoms): 13 s on 4 vCPUs (AMD EPYC).", "r²SCAN single point, 5 runs (11 atoms): from 13 s (144 k-points, light settings) to 27 s (432 k-points) on 4 vCPUs (AMD EPYC), summing to 94 s.", "r²SCAN relaxation, 2 runs (11 atoms): 15 s (225 k-points, 7 steps) and 20 s (432 k-points, 6 steps) on 16 vCPUs (AMD EPYC).", "r²SCAN single point with band energies (11 atoms, 288 k-points, bands at 193 k-points): 18 s on 16 vCPUs (AMD EPYC).", "r²SCAN single point with density of states (11 atoms, 128 k-points, 1,024-point k-mesh for the density of states): 15 s on 16 vCPUs (AMD EPYC).", "r²SCAN+SOC single point with density of states (11 atoms, 128 k-points, 1,024-point k-mesh for the density of states): 42 s on 16 vCPUs (AMD EPYC).", "Together these used 36 vCPU-minutes."]}}